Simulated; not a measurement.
{"formula": "K2Li3FeO4", "space_group": "P2_1/c", "property": "refractive index and optical absorption", "method": {"name": "r²SCAN+U by independent particles, moved to HSE06's gap, without excitons, local fields, phonons or spin–orbit coupling", "program": "dft", "known_error": "We have no test on magnets, and in our tests on 54 other crystals with direct gaps over 1.2 eV, it missed the refractive index measured below the gap by 3% on average."}, "notes": ["In a magnet one shift for all transitions is crude, and those within an ion's own shell, which colour many such crystals, are missing.", "The onsets share the error of HSE06's gap. In our tests on 44 magnetic insulators of 3d metals, HSE06 missed the measured gap, mostly an edge of absorption, by 0.7 eV on average, and was usually too wide.", "Coordinates of k are in the reciprocal axes of the conventional cell.", "The remaining notes are on the crystal's structure and ground state.", "In our tests on oxides, the gap in r²SCAN with a U missed measured ones by 0.5 eV on average, and was about as often too wide as too narrow.", "r²SCAN+U can choose the wrong magnetic order, or give one to a crystal that really has none."], "structure": {"cell": {"a": 5.546, "b": 8.745, "c": 10.975, "beta": 111.3}, "sites": [["K", "4e", 0.2019, 0.007, 0.3605], ["K", "4e", 0.2182, 0.2257, 0.6081], ["Li", "4e", 0.1194, 0.7386, 0.7007], ["Li", "4e", 0.1256, 0.0079, 0.9286], ["Li", "4e", 0.404, 0.5349, 0.2967], ["Fe", "4e", 0.4001, 0.712, 0.563], ["O", "4e", 0.2426, 0.549, 0.6225], ["O", "4e", 0.2418, 0.1763, 0.8553], ["O", "4e", 0.265, 0.6895, 0.3791], ["O", "4e", 0.2803, 0.6063, 0.1154]], "relaxed_in": "r²SCAN+U (U = 2.5 eV on Fe)", "starting_structure": "a calculated one from the Materials Project"}, "values": {"refractive_index_at_long_wavelengths": 1.72, "electronic_permittivity": 2.97, "refractive_index_at_589_nm": 1.75, "refractive_index_at_589_nm_by_polarisation": {"at 31° from c": 1.74, "along b": 1.76, "at 52° from a": 1.76}, "birefringence_at_long_wavelengths": 0.014, "birefringence_at_589_nm": 0.016, "abbe_number": 33, "onset_of_direct_absorption_at_1_per_μm_eV": 4.73, "onset_above_band_gap_eV": 0.13, "onset_of_direct_absorption_at_10_per_μm_eV": 5.35, "direct_absorption_at_589_nm_per_μm": 0, "efficiency_of_an_ideal_solar_cell_0.5_μm_thick_by_direct_absorption_percent": 0.0}, "ground_state": {"method": "r²SCAN+U", "program": "dft", "energy_above_hull_meV_per_atom": 0, "magnetic_order": "antiferromagnetic"}, "notes_on_the_results": {"notes": ["Every transition is moved up by 1.17 eV, which makes the least direct gap 4.61 eV, as in HSE06. That is also its band gap, to within 0.02 eV.", "The transition across r²SCAN+U's least direct gap, at the zone-boundary point k = (0, 0, 0.5), is forbidden or nearly so: its Kane energy 2|p|²/m is under 0.01 eV. The first transition at that point whose mean Kane energy is 1 eV or more lies 1.32 eV higher.", "The polarisations' onsets lie close together: their spread, from where one reaches 1 per μm to where all do, is 0.02 eV.", "Up to 12 eV, the mean ε₂, smoothed, has peaks of 2.9 at 5.9 eV, 2.3 at 7.2 eV, 2.8 at 8.3 eV and 2.9 at 9.9 eV."]}, "run_times": {"this_property": ["HSE06 single point with band energies (40 atoms, 18 k-points, bands at 7 k-points, spin-polarised): 4.8 min on 16 vCPUs (AMD EPYC).", "r²SCAN+U single point with independent-particle optics, 2 runs (40 atoms, 84 k-points, spin-polarised): 2.4 min (1 k-point for the optics, 80 empty bands) and 49 min (131 empty bands) on 16 vCPUs (AMD EPYC).", "Together these used 15 vCPU-hours."]}}